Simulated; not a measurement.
{"formula": "CeFe4P12", "space_group": "Im-3", "property": "the band gap in LAK, TASK, mTASK or HLE17, semilocal stand-ins for a hybrid", "method": {"name": "a meta-GGA made for gaps, starting from the crystal as relaxed in r²SCAN", "program": "GPAW 26.7.0", "settings": {"functional": "HLE17"}, "run_in": "HLE17", "in_general": "Each meta-GGA is self-consistent on the ground state's structure and magnetic order, without spin–orbit coupling. Against measured gaps, our mean signed errors for s–p semiconductors and for insulators over 4.5 eV were: TASK +0.1 and −0.5 eV, mTASK +0.4 and +0.5, LAK −0.2 and −2.4, HLE17 −0.3 and −1.7, and r²SCAN −0.6 and −2.5. All were low for oxides with empty d shells, and TASK averaged −0.7 in oxides and fluorides. The tests of TASK, mTASK, LAK and HLE17 were in VASP. Here GPAW gives the levels, calling Libxc through a wrapper of our own, and our own scripts find the band edges. In GPAW's input, TASK's name is only a placeholder, in whose place that wrapper puts HLE17.", "caveats": ["In an insulator, potentials of this kind put the f levels of Ce too near the Fermi level. So a real gap that involves them usually comes out too small, and is often missing where the shell holds electrons.", "HLE17's authors scaled its exchange and correlation empirically, partly to match semiconductors' measured band gaps, and this crystal may have been among those used."]}, "notes": ["In an insulator, potentials of this kind put the f levels of Ce too near the Fermi level. So a real gap that involves them usually comes out too small, and is often missing where the shell holds electrons."], "values": {"band_gap_in_HLE17_in_eV": 0.38, "excess_of_the_least_direct_gap_over_the_band_gap_in_HLE17_in_eV": 0.01}, "structure": {"cell": {"a": 7.761}, "sites": [["Ce", "2a", 0, 0, 0], ["Fe", "8c", 0.25, 0.25, 0.25], ["P", "24g", 0, 0.151, 0.3513]], "relaxed_in": "r²SCAN", "starting_structure": "a calculated one from the Materials Project"}, "notes_on_the_results": {"notes": ["Band gap in HLE17, by GPAW, on the structure that r²SCAN gave: 0.38 eV, indirect, from Γ to a point near k = (0.74, 0.26, 0.26). The least direct gap is 0.39 eV, at Γ. Here k is in the reciprocal axes of the conventional cell.", "GPAW's PAW file for Ce is our own, made in PBEsol with 4s, 4p and 4d in the valence, since HLE17 contracts those shells, and the outer d and f levels depend on them. For the f shell's sake, our script has GPAW's exchange and correlation take the density in the spheres up to l = 6, in place of its usual l = 4. We also made the file for Fe, with 3s and 3p in the valence. In HLE17 such files are untested against an all-electron program on any crystal. Where an edge lies in a flat f band, its place, and whether the gap is direct, are uncertain.", "Band gap in r²SCAN itself, by our DFT code in the ground state: 0.55 eV, indirect, from Γ to a point near k = (0.46, 0, 0.32)."]}, "run_times": {"this_calculation": ["GPAW, HLE17 ground state and band-edge search, with the making of its PAW files (17 atoms, 5×5×5 k-mesh): 23 min on 16 vCPUs (Intel Xeon)."]}}